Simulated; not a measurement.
{"formula": "La3InN", "space_group": "Pm-3m", "property": "relaxed structure and formation energy", "method": {"name": "r²SCAN+rVV10", "program": "dft", "known_error": "On compounds with a large volume per atom in our tests, it missed measured formation enthalpies by 0.06 eV per atom and volumes by 1.7% on average."}, "notes": ["A learned potential took the relaxation's first steps, and DFT finished it. No distortion of lower symmetry was looked for, except any that an order of spins or orbitals brings, so the crystal may be unstable against one.", "The hull is built from a list of measured and predicted phases of these elements, in the same method. Most of those were relaxed by a learned potential and then loosely by DFT, which in a few left the potential's cell as it was.", "The states at the Fermi level are averaged over about 0.1 eV.", "The formation energy is relative to double hcp La, fcc In and N₂ molecules.", "Our list of phases has no other structure of this formula, so none was compared."], "values": {"formation_energy_eV_per_atom": -1.064, "energy_above_hull_meV_per_atom": 0, "cohesive_energy_eV_per_atom": 5.09, "band_gap_eV": 0.0, "states_at_fermi_level_per_eV_per_atom": 0.44, "unenhanced_sommerfeld_coefficient_mJ_per_K2_per_mol_of_atoms": 1.04, "density_g_per_cm3": 6.76, "volume_Å3_per_atom": 26.81, "magnetic_order": "none", "dimensions_of_bonding": 3, "is_polar": false, "nearest_neighbours_Å": {"La–N": 2.56, "La–In": 3.62}, "neighbours": {"La": "2 N at 2.56 Å (180° apart), 8 La at 3.62 Å and 4 In at 3.62 Å", "In": "12 La at 3.62 Å [cuboctahedron]", "N": "6 La at 2.56 Å [NLa₆ octahedron]"}, "lowest_mixture_of_other_formulas": [{"formula": "La7In3N2", "space_group": "Cmmm", "share_of_atoms": 0.48, "formation_energy_eV_per_atom": -0.959, "structure_is_from": "Alexandria"}, {"formula": "La9In3N2", "space_group": "P-3m1", "share_of_atoms": 0.373, "formation_energy_eV_per_atom": -0.84, "structure_is_from": "Alexandria"}, {"formula": "La6N5", "space_group": "C2/m", "share_of_atoms": 0.147, "formation_energy_eV_per_atom": -1.466, "structure_is_from": "Alexandria"}], "energy_above_that_mixture_meV_per_atom": -75}, "measured": ["Measured at an unlisted temperature: a = 5.128 Å (Kirchner et al., Solid State Sciences 5, 1247, 2003; COD 1533889). The relaxed volume is 0.6% smaller.", "Measured: density 6.821 g/cm³ (cubic, calculated from X-ray lattice parameter).", "Measured: volume 26.96 Å³/atom (diffraction)."], "structure": {"cell": {"a": 5.118}, "sites": [["La", "3c", 0, 0.5, 0.5], ["In", "1a", 0, 0, 0], ["N", "1b", 0.5, 0.5, 0.5]], "relaxed_in": "r²SCAN+rVV10", "before_relaxation": {"source": "a measured one from the Crystallography Open Database", "space_group": "Pm-3m", "cell": {"a": 5.128}, "sites": [["La", "3c", 0, 0.5, 0.5], ["In", "1a", 0, 0, 0], ["N", "1b", 0.5, 0.5, 0.5]]}}, "notes_on_the_results": {"notes": ["The relaxed crystal is itself among the listed phases, one from the Materials Project, and the Materials Project or the COD lists a sample in its space group.", "No lower state came from starting with parallel spins."]}, "run_times": {"relaxation_and_ground_state": ["r²SCAN+rVV10 single point, 5 runs (5 atoms): from 6 s (256 k-points, light settings) to 21 s (5×5×5 k-mesh, spin-polarised) on 4 vCPUs (Intel Xeon), summing to 62 s.", "r²SCAN+rVV10 relaxation (5 atoms, 250 k-points, 4 steps): 35 s on 4 vCPUs (Intel Xeon).", "r²SCAN+rVV10 single point with band energies (5 atoms, 500 k-points, bands at 78 k-points): 16 s on 4 vCPUs (Intel Xeon).", "Together these used 7.5 vCPU-minutes."]}}